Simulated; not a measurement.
{"formula": "Sr2Zn4Ge3Si", "space_group": "P-4m2", "property": "electric field gradients and quadrupole couplings", "method": {"name": "r²SCAN", "program": "dft", "known_error": "In our tests on 74 crystals, 83 quadrupole couplings of various elements lay typically 10% from the measured ones, and within 25% four times in five, though small ones can be far off."}, "notes": ["The gradients are for atoms at rest. Vzz is the tensor's principal value of largest size. A coupling is the size of eQVzz/h, for the isotope's tabulated quadrupole moment Q (Stone, IAEA, INDC(NDS)-0833, 2021). A site's number counts its element's sites in the structure's order."], "caution": "Some of these results are doubtful; see the notes after them.", "values": {"sites": {"Sr": {"Vzz_1e21_V_per_m2": 2.07, "asymmetry": 0.13, "isotope": "87Sr", "quadrupole_coupling_size_MHz": 15.3, "highest_NQR_line_MHz": 2.54}, "Zn1": {"Vzz_1e21_V_per_m2": -2.34, "asymmetry": 0.0, "Vzz_axis": "along c", "isotope": "67Zn", "quadrupole_coupling_size_MHz": 6.9, "highest_NQR_line_MHz": 2.07}, "Zn2": {"Vzz_1e21_V_per_m2": -2.33, "asymmetry": 0.0, "Vzz_axis": "along c", "isotope": "67Zn", "quadrupole_coupling_size_MHz": 6.86, "highest_NQR_line_MHz": 2.06}, "Zn3": {"Vzz_1e21_V_per_m2": -2.27, "asymmetry": 0.44, "Vzz_axis": "along c (towards a neighbouring Ge)", "isotope": "67Zn", "quadrupole_coupling_size_MHz": 6.7, "highest_NQR_line_MHz": 1.94}, "Ge1": {"Vzz_1e21_V_per_m2": -14.2, "asymmetry": 0.0, "isotope": "73Ge", "quadrupole_coupling_size_MHz": 67.5, "highest_NQR_line_MHz": 11.2}, "Ge2": {"Vzz_1e21_V_per_m2": 0.21, "asymmetry": 0.41, "isotope": "73Ge", "quadrupole_coupling_size_MHz": 1.0, "highest_NQR_line_MHz": 0.165}, "Si": {"Vzz_1e21_V_per_m2": -4.94, "asymmetry": 0.0}}}, "structure": {"cell": {"a": 4.324, "c": 10.63}, "sites": [["Sr", "2g", 0, 0.5, 0.2505], ["Zn", "1a", 0, 0, 0], ["Zn", "1b", 0.5, 0.5, 0], ["Zn", "2g", 0, 0.5, 0.6304], ["Ge", "1c", 0.5, 0.5, 0.5], ["Ge", "2g", 0, 0.5, 0.8652], ["Si", "1d", 0, 0, 0.5]], "relaxed_in": "r²SCAN", "starting_structure": "a calculated one from the Alexandria database"}, "ground_state": {"method": "r²SCAN", "program": "dft", "energy_above_hull_meV_per_atom": 20, "magnetic_order": "none"}, "notes_on_the_results": {"notes": ["At Sr, Ge1, Ge2 and Si, a coarser mesh of k-points may change the gradient by up to a quarter, or by 0.04 × 10²¹ V/m² where it is small."]}, "run_times": {"this_property": ["r²SCAN single point with electric field gradients, 2 runs (10 atoms): 15 s (968 k-points) and 27 s (1,960 k-points) on 16 vCPUs (AMD EPYC)."]}}